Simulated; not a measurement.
{"formula": "GaV4S8", "space_group": "F-43m", "property": "relaxed structure and ground state", "method": {"name": "BLYP", "program": "dft", "in_general": "The crystal is relaxed with density functional theory in a plane-wave PAW code, using BLYP, a GGA functional, with spin. DFT starts from a learned potential's guess (PET-MAD or PET-OMat) where that lies near the starting structure, and from the starting structure too where the guess goes far. A few collinear magnetic orders are tried wherever a moment survives, and the relaxation keeps the starting symmetry unless such an order lowers it. All this is at 0 K, for perfectly ordered crystals, without zero-point energy, spin–orbit coupling, a Hubbard U or long-range dispersion forces.", "caveats": ["The ground state's runs didn't search the filling of the open d or f shell, so a state of lower energy, perhaps with a gap, may have been missed."]}, "notes": ["The V ions lie on a symmetry axis with their d level partly filled, and no run started from a Jahn–Teller distortion that alternates from ion to ion. So BLYP could have missed a gap that needs such a distortion, or an order of the orbitals or charges."], "values": {"volume_Å3_per_atom": 19.01, "density_g_per_cm3": 3.56, "formation_energy_eV_per_atom": -0.928, "band_gap_eV": 0.0, "magnetic_order": "ferromagnetic", "net_spin_moment_μB_per_formula_unit": 5.0, "largest_atomic_spin_moment_μB": 1.09}, "structure": {"cell": {"a": 9.961}, "sites": [["Ga", "4a", 0, 0, 0], ["V", "16e", 0.3931, 0.3931, 0.3931], ["S", "16e", 0.136, 0.136, 0.136], ["S", "16e", 0.6254, 0.6254, 0.6254]], "relaxed_in": "BLYP", "starting_structure": "a measured one from the Crystallography Open Database", "before_relaxation": {"space_group": "F-43m", "cell": {"a": 9.661}, "sites": [["Ga", "4a", 0, 0, 0], ["V", "16e", 0.394, 0.394, 0.394], ["S", "16e", 0.1358, 0.1358, 0.1358], ["S", "16e", 0.6293, 0.6293, 0.6293]]}}, "measured": ["Measured at an unlisted temperature: a = 9.661 Å (Pocha et al., Chemistry of Materials 12, 2882, 2000; COD 4002263). The relaxed volume is 9.6% larger. In the measured cell, the relaxed fractional coordinates put every atom within 0.07 Å of its measured place."], "notes_on_the_results": {"notes": ["Relaxed GaV₄S₈: space group F-43m, 13 atoms in the primitive cell, 19.01 Å³ per atom, 3.56 g/cm³", "Neighbours: Ga has 4 S at 2.35 Å [GaS₄ tetrahedron]. V has 6 S (3 at 2.33 and 3 at 2.59 Å) and 3 V at 3.01 Å [VS₆ octahedron, uneven bonds, angles 77 to 99°]. S1 has 1 Ga at 2.35 Å and 3 V at 2.59 Å. S2 has 3 V at 2.33 Å.", "Formation energy: −0.928 eV per atom, from α-Ga (space group Cmce), bcc V (space group Im-3m) and orthorhombic S₈ (space group Fddd).", "Magnetism: ferromagnetic, with a net moment of 5.00 μB per formula unit (μ₀M = 0.236 T). The moments within atomic spheres, whose radii are about 0.4 of each atom's shortest bond and so grow with it, are V 1.09, S1 −0.03, S2 −0.04 μB.", "This is the lowest state found from seven collinear starts. On the structure relaxed from parallel spins, rougher runs with fewer k-points give the states these energies in meV per V, by the share of V–V pairs that are opposed: parallel, 0; none at 3.01 Å, half at 4.03 Å and half at 6.12 Å, +12.1; none at 3.01 Å, 2/3 at 4.03 Å and 2/3 at 6.12 Å, +19.0; 2/3 at 3.01 Å, none at 4.03 Å and 2/3 at 6.12 Å, +43. With the full k-points, and relaxed only where that promised a gain, the best other state lies 11.7 meV per V higher. The list leaves out further states, from +45 up.", "Band gap (BLYP): none, so it is a metal. The density of states at the Fermi level, averaged over about 0.1 eV, is 0.45 per eV per atom. Its spin polarisation is 100%, in favour of the minority spin. It is a half-metal: the majority spin has a gap of 0.81 eV, with the Fermi level 0.37 eV above the gap's lower edge."]}, "run_times": {"this_calculation": ["BLYP single point, 9 runs: from 7 s (13 atoms, 5×5×5 k-mesh, light settings) to 24 s (26 atoms, 64 k-points, spin-polarised, light settings) on 4 vCPUs (AMD EPYC), summing to 2.2 min.", "BLYP single point, 3 runs (spin-polarised): from 12 s (26 atoms, 64 k-points, light settings) to 35 s (13 atoms, 8×8×8 k-mesh) on 16 vCPUs, summing to 73 s.", "BLYP relaxation, 2 runs (13 atoms, 6×6×6 k-mesh, spin-polarised, 6 steps): 9 to 33 s each on 16 vCPUs.", "BLYP relaxation (13 atoms, 6×6×6 k-mesh, 5 steps): 12 s on 4 vCPUs (AMD EPYC).", "BLYP single point (13 atoms, 5×5×5 k-mesh, spin-polarised, light settings): 26 s on 4 vCPUs (AMD EPYC).", "BLYP single point (13 atoms, 5×5×5 k-mesh, spin-polarised, light settings): 29 s on 16 vCPUs (AMD EPYC).", "BLYP single point with band energies, 2 runs (13 atoms, 8×8×8 k-mesh, spin-polarised): 27 s (bands at 45 k-points) and 34 s (bands at 32 k-points) on 16 vCPUs (Intel Xeon).", "Together these used 66 vCPU-minutes."]}}